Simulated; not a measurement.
{"formula": "CaPO3", "space_group": "P2_1/c", "property": "relaxed structure and formation energy", "method": {"name": "r²SCAN", "program": "dft", "known_error": "On oxides and halides in our tests, it missed measured formation enthalpies by 0.07 eV per atom and volumes by 1% on average. Its competing phases and elements may have used any of our builds. Put on one zero, their energies agreed within 0.13 meV per atom in nine of ten, but about one magnetic run in fifty ended in another state."}, "notes": ["A learned potential took the relaxation's first steps, and DFT finished it. No distortion of lower symmetry was looked for, except any that an order of spins or orbitals brings, so the crystal may be unstable against one.", "The hull is built from a list of measured and predicted phases of these elements, in the same method. Most of those were relaxed by a learned potential and then loosely by DFT, which in a few left the potential's cell as it was.", "A label such as O1 counts that element's sites, in the structure's order.", "The formation energy is relative to fcc Ca, black P (measured enthalpies usually start from red P or else from white P, which lies higher) and O₂ molecules.", "Our list of phases has no other structure of this formula, so none was compared.", "The gap in r²SCAN is typically 20 to 30% too narrow, by our tests."], "values": {"formation_energy_eV_per_atom": -2.846, "energy_above_hull_meV_per_atom": 107, "cohesive_energy_eV_per_atom": 5.64, "band_gap_eV": 6.02, "gap_is_direct": false, "least_direct_gap_eV": 6.12, "density_g_per_cm3": 2.57, "volume_Å3_per_atom": 15.36, "magnetic_order": "none", "dimensions_of_bonding": 3, "is_polar": false, "nearest_neighbours_Å": {"P–O": 1.53, "Ca–O": 2.28}, "neighbours": {"Ca": "6 O at 2.28 to 2.49 Å", "P": "3 O (2 at 1.53 and 1 at 1.54 Å) and 1 P at 2.17 Å", "O1": "1 P at 1.53 Å and 2 Ca at 2.42 Å", "O2": "1 P at 1.54 Å and 2 Ca at 2.28 and 2.49 Å", "O3": "1 P at 1.53 Å and 2 Ca at 2.31 and 2.42 Å"}, "shortest_distances_of_other_pairs_Å": {"Ca–Ca": 3.72}, "lowest_mixture_of_other_formulas": [{"formula": "Ca3(PO4)2", "space_group": "R3", "share_of_atoms": 0.52, "formation_energy_eV_per_atom": -3.138, "structure_is_from": "the Materials Project"}, {"formula": "Ca2P2O7", "space_group": "P4_1", "share_of_atoms": 0.44, "formation_energy_eV_per_atom": -3.003}, {"formula": "P", "share_of_atoms": 0.04}], "energy_above_that_mixture_meV_per_atom": 107}, "structure": {"cell": {"a": 5.927, "b": 5.381, "c": 10.55, "beta": 114.09}, "sites": [["Ca", "4e", 0.2104, 0.0534, 0.1851], ["P", "4e", 0.3378, 0.5775, 0.417], ["O", "4e", 0.1836, 0.6944, 0.4877], ["O", "4e", 0.1801, 0.1284, 0.8204], ["O", "4e", 0.443, 0.7523, 0.3398]], "relaxed_in": "r²SCAN", "before_relaxation": {"source": "a calculated one from the Alexandria database", "space_group": "P2_1/c", "cell": {"a": 5.994, "b": 5.49, "c": 10.645, "beta": 114.09}, "sites": [["Ca", "4e", 0.2114, 0.0472, 0.1865], ["P", "4e", 0.3372, 0.5711, 0.4158], ["O", "4e", 0.1812, 0.6879, 0.4848], ["O", "4e", 0.1836, 0.1363, 0.8213], ["O", "4e", 0.4402, 0.7434, 0.3372]]}}, "notes_on_the_results": {"notes": ["Through its 6 O, Ca shares edges with 1 Ca and 1 P, and corners with 4 Ca (Ca–O–Ca 121 to 126°) and 4 P. Through its 3 O, P shares an edge with 1 Ca, and corners with 4 Ca.", "No moments survive from a start with parallel spins.", "The band gap is indirect, from the zone-boundary point k = (0.5, 0, 0) to a point near k = (0.11, 0, 0.12). The least direct gap lies at a point near k = (0.02, 0, 0.11). Here k is in the reciprocal axes of the conventional cell."]}, "run_times": {"relaxation_and_ground_state": ["The learned potential PET-MAD, first guess at the structure, which DFT may not use (20 atoms): 19 s on 4 vCPUs (AMD EPYC).", "r²SCAN single point (20 atoms, 36 k-points, spin-polarised): 16 s on 4 vCPUs (AMD EPYC).", "r²SCAN single point (20 atoms, 120 k-points): 9 s on 16 vCPUs (AMD EPYC).", "r²SCAN relaxation (20 atoms, 36 k-points, 7 steps): 9 s on 16 vCPUs (AMD EPYC).", "r²SCAN single point with band energies, 2 runs (20 atoms, 36 k-points): 8 s (bands at 31 k-points) and 11 s (bands at 73 k-points) on 16 vCPUs (AMD EPYC).", "r²SCAN single point with band energies (20 atoms, 36 k-points, bands at 20 k-points): 13 s on 4 vCPUs (AMD EPYC).", "Together these used 13 vCPU-minutes."]}}